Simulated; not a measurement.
{"formula": "CeRuSiH", "space_group": "P4/nmm", "property": "phonon-limited electrical resistivity", "method": {"name": "An attempt at harmonic phonons and their coupling to the electrons by linear response in r²SCAN, without spin–orbit coupling, and then at the Boltzmann equation, whose result our own script scales to the converged plasma energy", "program": "dft", "known_error": "In our tests it gave 0.35 to 1.6 times the measured resistivities of 37 compounds, and typically 0.85 times, but no crystal in those tests has f electrons among its bands."}, "notes": ["The remaining notes are on the crystal's structure and ground state.", "r²SCAN leaves the 4f electron of trivalent Ce at the Fermi level, which can make an insulator a metal. A partly filled 4f shell has several states in r²SCAN, and a calculation can end in one that is up to 0.1 eV per atom above the lowest.", "r²SCAN can give a metal moments that are too large, or that the real one lacks, and can choose the wrong order."], "caution": "Some of these results are doubtful; see the notes after them.", "values": {"resistivity_300K_microohm_cm": null}, "structure": {"origin_choice": 2, "cell": {"a": 4.181, "c": 7.414}, "sites": [["Ce", "2c", 0.25, 0.25, 0.3302], ["Ru", "2a", 0.75, 0.25, 0], ["Si", "2c", 0.25, 0.25, 0.8498], ["H", "2b", 0.75, 0.25, 0.5]], "relaxed_in": "r²SCAN", "starting_structure": "a calculated one from the Materials Project"}, "ground_state": {"method": "r²SCAN", "program": "dft", "energy_above_hull_meV_per_atom": 15, "magnetic_order": "antiferromagnetic"}, "notes_on_the_results": {"notes": ["No value is given. The ground state has moments, which a run in PBEsol didn't keep, and this calculation is of the crystal without them.", "The run for the linear response has 3.5 times as many states at the Fermi level as the ground state's, so its coupling could be that of another state. Relaxed again, its volume is 4.1% smaller and its cell's proportions change by 2%. The run's numbers follow all the same. They may be far off.", "The DFT code relaxed the crystal again in r²SCAN, where its volume is 4.1% smaller and its cell's proportions change by 2%. Linear response gave its harmonic phonons and their coupling to the electrons, on a mesh that stands for a supercell 12 Å wide. The electrons' smearing of 0.4 eV, with which the phonons were calculated, can hide a weak charge-density wave. For the sums over the Fermi surface, the phonons and their coupling were interpolated onto a much denser mesh.", "By the Boltzmann equation, phonons give a perfect crystal 106 μΩ cm at 300 K, as the inverse of its mean conductivity. It is 111 in the plane of a and b, and 97.9 along c.", "Carriers, in r²SCAN: a plasma energy of 1.63 eV, 1.75 states per eV per atom at the Fermi level, and a root mean square speed of 0.09 × 10⁶ m/s. The plasma energy is a root mean square over directions. It is 1.66 in the plane of a and b, and 1.57 along c. The density of states is averaged over much less than 0.1 eV, and a mean over that range differs from it.", "Scattering: λ = 0.36, and λ_tr = 0.36 with each collision counted by how much it turns the current. Half of λ_tr comes from phonons under 13.9 meV. The lifetime, by Drude's formula, is 17.3 fs.", "In μΩ cm, the resistivity is 1207 λ_tr over the square of the plasma energy in eV, times 0.91 for how fully 300 K excites the phonons, and times 0.71 for the rest: the current favours the states that scatter least, and the bands change within kT of the Fermi level. With only the temperature and the phonons' excitation changed, as in Ziman's formula, it rises by 0.382% per K at 300 K, and falls to 16.3 μΩ cm at 77 K, where that formula errs high. Half of the resistivity at 77 K comes from phonons under 11.9 meV.", "The mean free path, weighted by the current, is 2.53 nm. That is so short that a real crystal's resistivity would begin to saturate, below this value. A square wire 8 nm wide along c, the best of three directions at right angles, would have 129 μΩ cm, if its walls scatter every electron diffusely. Wires in other directions may differ: in our two tests on cubic metals, they gave up to 7% more in NiAl, and about twice as much in ReO₃.", "By Drude's formula, the resistivity is scaled from the plasma energy on the Fermi surface's mesh to the converged one. The mean free path isn't scaled, and its change with the mesh isn't given. With an eighth of the points on the mesh for the Fermi surface, the resistivity comes out within 1%, and the wire's differs by under 1%. The density of states on the mesh for the Fermi surface is 5% above the converged one, so λ is probably about as much too high. The figure that is given for the states at the Fermi level is the converged one, and not the mesh's. The phonons' own mesh wasn't refined. At q = (0.5, 0, 0), q = (0.5, 0, 0.5), q = (0.5, 0.5, 0) and q = (0.5, 0.5, 0.5) in the reciprocal axes of the cell that is given, where a distortion would double the primitive cell, the phonons are merely interpolated, so an instability there could be missed.", "The Fermi level lies on a narrow peak, where the density of states is 26% above its mean over about 0.2 eV either way. The smeared phonons don't feel that peak, and scattering would wash it out, so λ may be too high. r²SCAN treats the f electrons of Ce as ordinary band electrons, which is wrong where they are nearly localised. Their repulsion, which is left out, makes them heavier and scatters the carriers, so the real resistivity may be several times higher. Spin–orbit coupling is left out, which may matter with Ce."]}, "run_times": {"this_property": ["r²SCAN single point, 2 runs (8 atoms): 9 s (64 k-points) and 20 s (720 k-points) on 4 vCPUs (Intel Xeon).", "r²SCAN relaxation (8 atoms, 294 k-points, 7 steps): 31 s on 4 vCPUs (Intel Xeon).", "r²SCAN DFPT electron–phonon coupling with its ground state, Boltzmann resistivity and Eliashberg equations (8 atoms, 486 k-points, 18-point q-mesh, 9,216-point fine k- and q-mesh): 26 min on 60 vCPUs (Intel Xeon).", "Together these used 26 vCPU-hours."]}}